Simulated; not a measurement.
{"material": "amorphous Zr₀.₈Sc₀.₂O₁.₉ on 4H-SiC", "family": "amorphous insulators on GaN and silicon carbide", "design": {"channel": "4H-SiC", "host": "Zr", "guest": "Sc", "share": 0.2, "nitrogen": 0}, "what": "one cell of amorphous Zr₀.₈Sc₀.₂O₁.₉", "formula": "Sc6Zr24O57", "method": "Quenched from the melt with the learned potential PET-MAD, which also gave the vibrations, and relaxed with its cell in r²SCAN (our DFT code). The gap with vibrations is from one snapshot, so its difference from the gap at rest is noisy. A gap is at Γ. It passes over one filled level for every 20 anions, and up to as many empty ones that are spread over fewer than ten atoms. The optical permittivity is from r²SCAN in VASP.", "check_against_measurements": {"summary": "Barriers for holes were compared with 18 photoemission values from three groups, mostly of simple oxides on GaN. A change of insulator within one group's values was 0.63 eV off, against 1.03 eV for predicting no change, but among the metal oxides alone it was hardly better than predicting no change. Barriers for electrons failed the same check (1.6 eV off, no better than no change), and oxynitrides, the interface's own dipole and the other properties are unchecked.", "properties": {"barrier for holes": {"bar": "missed, with an error in a change of 0.63 eV, where 0.5 was allowed and predicting no change gives 1.03", "least_change_taken_as_resolved": "0.65 eV"}}, "failed": {"barrier for electrons": "an error in a change of 1.63 eV, against a bar of 0.50 and 1.60 for predicting no change"}}, "known_limit": "Against 12 measured cases on GaN and SiC, ten of this method's conduction edges were within about 0.8 eV, as often high as low. MgO's was about 3 eV too low, and that of an oxide of Al and Ti 1.5 eV too high. So a change in the barrier for electrons between insulators was no better than predicting none.", "caveats": ["By our own rule, a cell is partly crystallised if its cations' strongest Bragg peak is over half a perfect crystal's. Glassy ones have 0.15 to 0.4 of it, and some lie between.", "The hybrid's gaps of these glasses can miss those of real films by about 2 eV either way. Silica's is 9.9 eV against a measured 8.9 (Afanas'ev and Stesmans, 2000), and MgO's barriers on GaN are 2.3 eV for holes and 0.1 for electrons, against a measured 1.2 and 2.8 (Supardan and colleagues, 2019)."], "quench_ps": 14.4, "partly_crystallised": false, "density_g_cm3": 5.042, "optical_permittivity_zz": 4.547, "gap_ev": {"r2scan": 4.211, "hse06": 5.315, "dielectric_dependent_pbe0": 5.793, "dielectric_dependent_pbe0_with_vibrations": 5.451}, "cations": {"Sc": {"anions_around": 6.0, "median_bond_angstrom": 2.111}, "Zr": {"anions_around": 6.625, "median_bond_angstrom": 2.134}}, "largest_force_left_ev_angstrom": 0.029, "structure_from_learned_potential": {"lattice_angstrom": [[10.376, 0.0, 0.0], [0.0, 10.376, 0.0], [0.0, 0.0, 10.376]], "sites_fractional": [["Sc", 0.5977, 0.8113, 0.7815], ["O", 0.1198, 0.7263, 0.2961], ["O", 0.7216, 0.3624, 0.6301], ["Zr", 0.8062, 0.8558, 0.4545], ["O", 0.5255, 0.8217, 0.9717], ["O", 0.1804, 0.4122, 0.4314], ["O", 0.2479, 0.1099, 0.6643], ["O", 0.9424, 0.4677, 0.3161], ["Zr", 0.7664, 0.1135, 0.0028], ["O", 0.0905, 0.3441, 0.7264], ["O", 0.8618, 0.7417, 0.1402], ["Zr", 0.4371, 0.544, 0.767], ["Zr", 0.835, 0.3398, 0.4429], ["O", 0.557, 0.9829, 0.7144], ["Zr", 0.3896, 0.9301, 0.051], ["O", 0.9415, 0.9459, 0.3411], ["O", 0.9339, 0.0372, 0.1012], ["Zr", 0.6882, 0.8145, 0.0933], ["Zr", 0.5522, 0.6574, 0.4383], ["O", 0.3801, 0.7401, 0.4459], ["Zr", 0.0664, 0.5789, 0.4228], ["Sc", 0.5674, 0.0888, 0.2997], ["O", 0.1994, 0.9136, 0.4832], ["O", 0.1627, 0.4866, 0.2077], ["O", 0.4324, 0.9492, 0.2436], ["Zr", 0.5302, 0.3618, 0.5217], ["O", 0.6476, 0.62, 0.0952], ["O", 0.5181, 0.2118, 0.6563], ["O", 0.3754, 0.2543, 0.4438], ["Sc", 0.2596, 0.7781, 0.6198], ["O", 0.673, 0.2855, 0.0276], ["O", 0.446, 0.2269, 0.2068], ["Sc", 0.0762, 0.0214, 0.6024], ["O", 0.0678, 0.5095, 0.9803], ["O", 0.0091, 0.0768, 0.8001], ["Zr", 0.2443, 0.5779, 0.0514], ["O", 0.345, 0.26, 0.8774], ["Zr", 0.9461, 0.86, 0.807], ["O", 0.2989, 0.7561, 0.1104], ["O", 0.2578, 0.5766, 0.85], ["O", 0.0493, 0.8728, 0.9712], ["Zr", 0.7076, 0.4889, 0.9634], ["Zr", 0.0669, 0.5329, 0.7743], ["O", 0.6661, 0.7555, 0.3118], ["O", 0.1047, 0.1643, 0.46], ["Zr", 0.7692, 0.5608, 0.6496], ["O", 0.8962, 0.2411, 0.2755], ["O", 0.9238, 0.6743, 0.7528], ["Zr", 0.0029, 0.3835, 0.1326], ["O", 0.4525, 0.4889, 0.3697], ["O", 0.3615, 0.414, 0.6458], ["O", 0.5267, 0.4392, 0.9016], ["O", 0.9368, 0.2424, 0.9686], ["O", 0.8574, 0.4514, 0.8215], ["O", 0.6828, 0.741, 0.5806], ["O", 0.5048, 0.086, 0.9694], ["O", 0.5571, 0.5426, 0.6044], ["Zr", 0.4723, 0.2823, 0.0193], ["Sc", 0.794, 0.5932, 0.2558], ["O", 0.7028, 0.4972, 0.4139], ["O", 0.7525, 0.1445, 0.8063], ["Zr", 0.4016, 0.1046, 0.785], ["Zr", 0.2712, 0.8499, 0.3198], ["O", 0.7676, 0.8958, 0.9203], ["O", 0.1702, 0.9778, 0.1952], ["Zr", 0.0876, 0.0824, 0.9825], ["Zr", 0.0355, 0.1103, 0.2902], ["O", 0.1191, 0.8632, 0.7144], ["O", 0.4231, 0.739, 0.7258], ["Zr", 0.6791, 0.1089, 0.6145], ["O", 0.6633, 0.6238, 0.8151], ["O", 0.1286, 0.2232, 0.1422], ["O", 0.8951, 0.6858, 0.426], ["O", 0.878, 0.1847, 0.5753], ["O", 0.6774, 0.0103, 0.1564], ["Zr", 0.2263, 0.2882, 0.5764], ["O", 0.936, 0.4729, 0.5684], ["O", 0.6555, 0.9907, 0.4543], ["O", 0.2683, 0.0093, 0.9245], ["Zr", 0.3227, 0.3733, 0.2868], ["Zr", 0.9018, 0.2658, 0.7594], ["Sc", 0.0132, 0.8488, 0.164], ["O", 0.3742, 0.4456, 0.101], ["O", 0.8745, 0.9302, 0.6239], ["O", 0.1512, 0.6191, 0.6037], ["O", 0.8333, 0.4667, 0.1072], ["O", 0.6539, 0.2329, 0.4263]]}, "structure_after_r2scan": {"lattice_angstrom": [[10.408, 0.065, -0.082], [0.065, 10.564, -0.063], [-0.082, -0.063, 10.099]], "sites_fractional": [["Sc", 0.6007, 0.8105, 0.773], ["O", 0.1238, 0.7224, 0.2803], ["O", 0.723, 0.3666, 0.6326], ["Zr", 0.8021, 0.852, 0.4513], ["O", 0.5265, 0.8253, 0.9663], ["O", 0.1809, 0.4058, 0.4391], ["O", 0.2527, 0.1034, 0.662], ["O", 0.9422, 0.4646, 0.3171], ["Zr", 0.7594, 0.1153, 0.0075], ["O", 0.0904, 0.3434, 0.7293], ["O", 0.8615, 0.7409, 0.1363], ["Zr", 0.4312, 0.5507, 0.7696], ["Zr", 0.8344, 0.3411, 0.4429], ["O", 0.5608, 0.9804, 0.7073], ["Zr", 0.3934, 0.9326, 0.0503], ["O", 0.9414, 0.9475, 0.3479], ["O", 0.9288, 0.0401, 0.1008], ["Zr", 0.6871, 0.8126, 0.0908], ["Zr", 0.5496, 0.6488, 0.4342], ["O", 0.3771, 0.7326, 0.4397], ["Zr", 0.0722, 0.5741, 0.4155], ["Sc", 0.563, 0.0915, 0.3], ["O", 0.1996, 0.9113, 0.4807], ["O", 0.1604, 0.4857, 0.2174], ["O", 0.4273, 0.9564, 0.249], ["Zr", 0.531, 0.3599, 0.5299], ["O", 0.6468, 0.6204, 0.0982], ["O", 0.526, 0.2095, 0.6611], ["O", 0.3778, 0.2514, 0.4478], ["Sc", 0.2562, 0.7779, 0.6183], ["O", 0.6718, 0.2868, 0.032], ["O", 0.4406, 0.2256, 0.2025], ["Sc", 0.0796, 0.0219, 0.6035], ["O", 0.0683, 0.5093, 0.9829], ["O", 0.0136, 0.0781, 0.7979], ["Zr", 0.2378, 0.5848, 0.0629], ["O", 0.3469, 0.2578, 0.868], ["Zr", 0.9404, 0.8595, 0.8053], ["O", 0.3108, 0.7615, 0.1101], ["O", 0.2546, 0.5829, 0.856], ["O", 0.0487, 0.8767, 0.9715], ["Zr", 0.7058, 0.4902, 0.9624], ["Zr", 0.0641, 0.5327, 0.7717], ["O", 0.6653, 0.7542, 0.3128], ["O", 0.1049, 0.1656, 0.4646], ["Zr", 0.7699, 0.5619, 0.6489], ["O", 0.8941, 0.2416, 0.2742], ["O", 0.9235, 0.6754, 0.7523], ["Zr", 0.0032, 0.3807, 0.1299], ["O", 0.4529, 0.4808, 0.37], ["O", 0.3631, 0.4157, 0.6495], ["O", 0.5249, 0.4424, 0.9], ["O", 0.9408, 0.2444, 0.972], ["O", 0.8595, 0.4533, 0.8243], ["O", 0.6828, 0.7384, 0.5792], ["O", 0.5123, 0.0903, 0.9673], ["O", 0.5558, 0.5436, 0.6063], ["Zr", 0.4703, 0.2869, 0.0147], ["Sc", 0.7968, 0.5947, 0.2556], ["O", 0.7069, 0.5025, 0.4154], ["O", 0.7577, 0.144, 0.8082], ["Zr", 0.411, 0.0994, 0.7812], ["Zr", 0.2734, 0.8481, 0.3143], ["O", 0.7652, 0.8904, 0.9156], ["O", 0.1635, 0.9778, 0.1934], ["Zr", 0.089, 0.0791, 0.9853], ["Zr", 0.032, 0.1103, 0.2924], ["O", 0.1112, 0.8605, 0.7092], ["O", 0.4221, 0.7411, 0.7233], ["Zr", 0.6876, 0.1051, 0.6121], ["O", 0.6663, 0.6267, 0.8187], ["O", 0.1308, 0.2225, 0.1497], ["O", 0.903, 0.6887, 0.4201], ["O", 0.8779, 0.188, 0.5751], ["O", 0.6728, 0.0048, 0.1568], ["Zr", 0.2302, 0.2841, 0.5851], ["O", 0.9386, 0.4757, 0.5714], ["O", 0.6572, 0.9913, 0.4484], ["O", 0.2717, 0.0129, 0.9247], ["Zr", 0.3194, 0.3662, 0.2884], ["Zr", 0.9045, 0.2684, 0.7645], ["Sc", 0.0075, 0.8505, 0.1673], ["O", 0.3654, 0.4456, 0.099], ["O", 0.8578, 0.936, 0.6277], ["O", 0.1526, 0.6187, 0.6018], ["O", 0.8344, 0.4671, 0.1063], ["O", 0.6543, 0.2346, 0.4249]]}, "run_times": ["r²SCAN and HSE06 on the channel's crystal in our DFT code (8 atoms): 8 s on 16 vCPUs (Intel Xeon).", "melt, quench and vibrations of the glass with PET-MAD, 6 runs (87 atoms): 1,671 to 1,768 s each on 4 vCPUs (AMD EPYC).", "r²SCAN relaxation of the glass in our DFT code, 6 runs (87 atoms): 64 to 250 s each on 16 vCPUs (AMD EPYC, Intel Xeon).", "levels of the glass in our DFT code, once with HSE06 and twice with dielectric-dependent PBE0, 6 runs (87 atoms): 143 to 413 s each on 16 vCPUs (AMD EPYC).", "melt and quench of the insulator on the channel with PET-MAD, 10 runs (267 atoms): 776 to 1,141 s each on 16 vCPUs (AMD EPYC, Intel Xeon).", "r²SCAN relaxation of the stack in our DFT code, 10 runs (363 atoms): 185 to 467 s each on 16 vCPUs (AMD EPYC, Intel Xeon)."]}